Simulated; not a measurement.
{"formula": "Sc4MgGa5", "space_group": "P4/mmm", "property": "plasma frequency and Fermi velocity", "method": {"name": "r²SCAN", "program": "The DFT code and BoltzTraP2 26.3.1", "known_error": "In our tests on 28 metals, its plasma frequencies missed the measured ones by 13% in the median and were mostly too high, most of all in the magnets Fe and FeSn, at 1.7 and 2.6 times the measured."}, "notes": ["BoltzTraP2 interpolated the bands from 4872 irreducible k-points. The sums over the Fermi surface are at 300 K, without spin–orbit coupling. The plasma frequency is Drude's, unscreened. All electrons are taken to have one mean free path λ, which isn't calculated. Correlations that make electrons heavier are left out."], "structure": {"cell": {"a": 3.339, "c": 16.697}, "sites": [["Sc", "2g", 0, 0, 0.1961], ["Sc", "2g", 0, 0, 0.3996], ["Mg", "1a", 0, 0, 0], ["Ga", "1d", 0.5, 0.5, 0.5], ["Ga", "2h", 0.5, 0.5, 0.0955], ["Ga", "2h", 0.5, 0.5, 0.2998]], "relaxed_in": "r²SCAN", "starting_structure": "a calculated one from the Alexandria database"}, "values": {"plasma_frequency_eV": 3.91, "rms_fermi_velocity_1e5_m_per_s": 4.68, "resistivity_times_mean_free_path_1e-16_ohm_m2": 16.9, "lowest_plasma_frequency_eV": 2.95, "highest_plasma_frequency_eV": 4.31, "resistivity_times_mean_free_path_along_best_axis_1e-16_ohm_m2": 14.1, "resistivity_times_mean_free_path_along_worst_axis_1e-16_ohm_m2": 28.5}, "ground_state": {"method": "r²SCAN", "program": "dft", "energy_above_hull_meV_per_atom": 96, "magnetic_order": "none"}, "notes_on_the_results": {"notes": ["The plasma frequency is 4.31 eV in the ab plane and 2.95 along c, with a root mean square of 3.91. On their own k-mesh, these sums have 0.50 states per eV and atom at the Fermi level.", "The resistivity times λ is 14.1 × 10⁻¹⁶ Ω m² in the ab plane and 28.5 along c, with a harmonic mean of 16.9."]}, "run_times": {"this_property": ["r²SCAN single point with band energies (10 atoms, 288 k-points, bands at 56 k-points): 18 s on 4 vCPUs (AMD EPYC).", "r²SCAN single point with band energies, 12 runs (10 atoms, 288 k-points): from 6 s (bands at 128 k-points) to 62 s (bands at 1,624 k-points) on 16 vCPUs, summing to 4.5 min.", "BoltzTraP2, band interpolation and Boltzmann transport, 5 runs (10 atoms, 11 bands): from 6 s (56 irreducible k-points) to 39 s (1,834 irreducible k-points) on 4 vCPUs, summing to 92 s.", "BoltzTraP2, band interpolation and Boltzmann transport (10 atoms, 11 bands, 4,872 irreducible k-points): 1.9 min on 32 vCPUs (AMD EPYC).", "Together these used 2.3 vCPU-hours."]}}